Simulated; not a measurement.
{"material": "Pm-3m ZrRu(100) on Fd-3m LiGa(100)", "family": "joints between two conductors", "design": {"substrate": "LiGa", "film": "ZrRu", "fit": 1}, "method": "One abrupt interface between two stoichiometric slabs in vacuum, at 0 K, with the film strained to the substrate. Indices are on the axes of each space group's standard setting. Each crystal was relaxed beforehand in r²SCAN+rVV10 in VASP. The learned potential PET-MAD ranked its faces and endings, and with D3 chose the arrangement, and but for magnetic metals and some other magnets set the film's thinning and inner displacements and each slab's far face, which DFT holds as they are. r²SCAN+rVV10 in our DFT code (PAW, 480 eV, dipole correction) relaxed up to 6 Å on each side of the interface, and the same atoms of each slab alone, for up to three pairs of endings. The values are those of the pair with the highest work of separation less the cost of its two cuts, which is the potential's less what the bare slabs gain in DFT.", "check_against_measurements": {"summary": "The works were compared with published values for 30 pairs. The 6 pairs of solid elements, whose values rest on estimated surface energies, were 0.27 J/m² off (root mean square), but the 24 of a metal on a carbide, nitride or boride, mostly measured as liquid drops and then raised by 28% (the median by which the solid metals' calculated surface energies exceed their liquids' measured surface tensions), were 1.3 J/m² too high on average, and their differences hardly beat predicting none (1.15 against 1.26 J/m²). The work functions of 41 faces, nearly all of elements, were 0.31 eV off, and 0.11 eV too low on average. Works between other compounds, and the distance, are unchecked. About a fifth of the library was added after this comparison: most of its magnets, ordered alloys and semimetals, every crystal of over 24 atoms, and those with Pr, Nd or a noble gas.", "properties": {"work of separation": {"bar": "missed, with an error in a change of 1.18 J/m², against a bar of 0.45 and 1.44 for predicting no change", "least_change_taken_as_resolved": "1.45 J/m²"}, "contact potential": {"bar": "missed, with an error in a change of 0.41 eV, against a bar of 0.30 and 0.82 for predicting no change", "least_change_taken_as_resolved": "0.45 eV"}}}, "warnings": ["Nothing tests how far the two crystals would react in time, or whether this interface could be grown. Other faces, endings or oxygen contents can give very different values."], "caution": "Some of these results are doubtful; see the notes after them.", "substrate": {"formula": "LiGa", "space_group": "Fd-3m", "lattice_lengths_A": [6.139, 6.139, 6.139], "face": "(100)", "cells_in_the_ending": 1, "outer_planes_before_relaxing": "LiGa, LiGa at 1.5 Å", "on_the_relaxed_bare_face": "each element's outermost atom lies at a depth of 0.0 Å for Li and 0.5 Å for Ga", "bare_work_function_eV": 3.78}, "film": {"formula": "ZrRu", "space_group": "Pm-3m", "lattice_lengths_A": [3.254, 3.254, 3.254], "face": "(100)", "cells_in_the_ending": 1, "outer_planes_before_relaxing": "Ru, Zr at 1.6 Å", "on_the_relaxed_bare_face": "each element's outermost atom lies at a depth of 0.0 Å for Ru and 1.3 Å for Zr", "note": "The lattice lengths are the unstrained crystal's, and the bare levels the strained film's.", "bare_work_function_eV": 4.06}, "fit": "9 cells of ZrRu(100) on 5 of LiGa(100), with [001] along [01-3], in 94.2 Å² and 152 atoms; the film is strained by −0.6% and −0.6% in the plane and +0.4% along its normal", "values": {"work_of_separation_J_per_m2": 3.3, "shortest_distance_across_A": 2.48, "contact_potential_eV": 0.27}, "standard_errors": {}, "definitions": {"work_of_separation_J_per_m2": "The energy to part the interface into two relaxed slabs, with the film still strained.", "shortest_distance_across_A": "The shortest distance between an atom of the substrate and one of the film.", "contact_potential_eV": "The film's work function less the substrate's, on the bare faces that join."}, "search": ["the learned potential PET-MAD, with D3's dispersion, relaxed 32 placings of 2 pairs of endings, and has a work of separation of 3.65 J/m² for this one", "LiGa ends, before relaxing and in one cell of its face, in LiGa, LiGa at 1.5 Å", "ZrRu ends, before relaxing and in one cell of its face, in Ru, Zr at 1.6 Å"], "other_endings": ["in the same DFT with ZrRu ending in Zr, Ru at 1.6 Å, which ranks 0.78 J/m² behind: contact potential +0.47 eV and work of separation 2.41 J/m², with a bare work function of 4.25 eV for ZrRu and Zr–Ga nearest across (its joined cell's furthest atom, of Li, moved 1.33 Å; less sure, for a rearranged joined cell)"], "bonding": "shortest distance across 2.48 Å (Ru–Ga, the film's atom first); contacts within 1.17 times their covalent radii and 0.7 Å of both atoms' shortest: Ru–Ga 24.4 per nm² at 2.48–3.04 Å, Ru–Li 22.3 per nm² at 2.54–3.04 Å, Zr–Ga 5.3 per nm² at 2.82–2.91 Å, Zr–Li 4.2 per nm² at 2.86–2.97 Å", "structure": {"cell_A": [[4.341, 8.682, 0.0], [-8.682, 4.341, 0.0], [0.0, 0.0, 38.4]], "symbols": "Li Ga Li Ga Li Ga Li Ga Li Ga Li Ga Li Ga Li Ga Li Ga Li Ga Li Ga Li Ga Li Ga Li Ga Li Ga Li Ga Li Ga Li Ga Li Ga Li Ga Li Ga Li Ga Li Ga Li Ga Li Ga Li Ga Li Ga Li Ga Li Ga Li Ga Li Ga Li Ga Li Ga Li Ga Li Ga Li Ga Li Ga Li Ga Li Ga Li Ga Zr Ru Zr Ru Zr Ru Zr Ru Zr Ru Zr Ru Zr Ru Zr Ru Zr Ru Zr Ru Zr Ru Zr Ru Zr Ru Zr Ru Zr Ru Zr Ru Zr Ru Zr Ru Zr Ru Zr Ru Zr Ru Zr Ru Zr Ru Zr Ru Zr Ru Zr Ru Zr Ru Zr Ru Zr Ru Zr Ru Zr Ru Zr Ru Zr Ru Zr Ru Zr Ru Zr Ru", "substrate_atoms": 80, "positions_from_the_learned_potential_A": [[-2.16, 4.34, 7.0], [-4.34, 6.51, 7.42], [-2.17, 6.51, 8.97], [-4.34, 4.34, 8.92], [-4.34, 6.51, 10.51], [-2.17, 4.34, 10.54], [-4.34, 4.34, 12.08], [-2.17, 6.51, 12.09], [-2.1, 4.3, 13.6], [-4.28, 6.56, 13.58], [-2.01, 5.73, 15.75], [-4.36, 4.34, 14.93], [-4.39, 6.66, 16.27], [-1.26, 3.66, 17.45], [-4.03, 4.47, 17.46], [-1.9, 5.8, 18.67], [-2.16, 8.68, 7.0], [-4.34, 10.85, 7.42], [-2.17, 10.85, 8.97], [-4.34, 8.68, 8.92], [-4.34, 10.85, 10.51], [-2.17, 8.68, 10.54], [-4.34, 8.68, 12.08], [-2.17, 10.85, 12.09], [-2.09, 8.33, 13.86], [-4.37, 10.96, 13.62], [-2.19, 10.69, 14.99], [-4.23, 8.92, 15.18], [-4.16, 11.64, 17.19], [-2.23, 8.28, 16.75], [-3.38, 9.77, 18.63], [-6.45, 4.1, 18.74], [-6.51, 4.34, 7.0], [-0.0, 2.17, 7.42], [-6.51, 6.51, 8.97], [-8.68, 4.34, 8.92], [0.0, 2.17, 10.51], [-6.51, 4.34, 10.54], [-8.68, 4.34, 12.08], [-6.51, 6.51, 12.09], [-6.62, 4.31, 13.57], [-0.07, 2.22, 13.64], [-6.54, 6.6, 14.91], [-0.09, 0.27, 15.27], [-7.25, 6.52, 17.41], [-6.46, 4.34, 16.24], [-0.52, 1.13, 18.61], [-4.91, 7.04, 18.8], [-6.51, 8.68, 7.0], [-0.0, 6.51, 7.42], [2.17, 6.51, 8.97], [0.0, 4.34, 8.92], [0.0, 6.51, 10.51], [-6.51, 8.68, 10.54], [0.0, 4.34, 12.08], [2.17, 6.51, 12.09], [2.2, 4.45, 13.65], [0.03, 6.48, 13.83], [2.35, 6.6, 15.4], [0.22, 4.17, 15.42], [0.25, 6.38, 17.06], [-5.87, 8.88, 17.07], [0.9, 4.25, 18.73], [2.39, 6.89, 18.72], [2.18, 8.68, 7.0], [-4.34, 2.17, 7.42], [-2.17, 2.17, 8.97], [0.0, 8.68, 8.92], [-4.34, 2.17, 10.51], [2.17, 8.68, 10.54], [0.0, 8.68, 12.08], [-2.17, 2.17, 12.09], [2.13, 8.74, 13.73], [0.03, 10.82, 13.6], [-2.51, 2.35, 15.58], [-0.01, 8.69, 15.4], [-1.01, 10.72, 17.23], [1.99, 8.79, 17.01], [-0.42, 8.48, 18.59], [-3.24, 2.41, 18.71], [-1.94, 5.56, 31.4], [0.23, 6.28, 29.82], [-1.94, 5.56, 28.13], [0.23, 6.28, 26.5], [-1.94, 5.56, 24.85], [0.23, 6.28, 23.26], [-1.94, 5.57, 21.56], [0.22, 6.3, 20.08], [-0.49, 8.46, 31.4], [1.68, 9.17, 29.82], [-0.49, 8.45, 28.13], [1.68, 9.17, 26.5], [-0.49, 8.45, 24.83], [1.68, 9.17, 23.25], [-0.48, 8.46, 21.5], [1.73, 9.09, 20.01], [-3.39, 2.67, 31.4], [-1.22, 3.38, 29.82], [-3.39, 2.67, 28.13], [-1.22, 3.39, 26.5], [-3.38, 2.66, 24.85], [-1.22, 3.38, 23.26], [-3.37, 2.66, 21.57], [-1.23, 3.42, 20.0], [0.95, 4.11, 31.4], [-5.56, 9.17, 29.82], [0.96, 4.11, 28.13], [-5.56, 9.17, 26.5], [0.95, 4.11, 24.84], [-5.56, 9.17, 23.26], [0.94, 4.1, 21.54], [-5.59, 9.16, 20.01], [2.4, 7.01, 31.4], [-4.11, 12.06, 29.82], [2.4, 7.01, 28.13], [-4.11, 12.07, 26.5], [2.4, 7.0, 24.86], [-4.11, 12.06, 23.27], [2.4, 6.98, 21.6], [-4.13, 12.01, 20.08], [-0.49, 1.22, 31.4], [-7.01, 6.28, 29.82], [-0.49, 1.22, 28.13], [-7.01, 6.28, 26.5], [-0.49, 1.21, 24.83], [-7.01, 6.27, 23.28], [-0.49, 1.2, 21.51], [-6.98, 6.24, 20.12], [-4.83, 7.01, 31.4], [-2.67, 7.72, 29.82], [-4.83, 7.01, 28.13], [-2.67, 7.73, 26.5], [-4.84, 7.0, 24.87], [-2.66, 7.73, 23.24], [-4.83, 7.0, 21.61], [-2.68, 7.75, 20.01], [-3.39, 9.9, 31.4], [-1.22, 10.62, 29.82], [-3.39, 9.9, 28.13], [-1.22, 10.62, 26.5], [-3.38, 9.9, 24.83], [-1.21, 10.62, 23.25], [-3.38, 9.91, 21.51], [-1.12, 10.72, 20.01], [-6.28, 4.11, 31.4], [-4.11, 4.83, 29.82], [-6.28, 4.11, 28.13], [-4.11, 4.83, 26.5], [-6.28, 4.11, 24.86], [-4.11, 4.83, 23.26], [-6.26, 4.1, 21.59], [-4.09, 4.89, 19.98]], "relaxed_positions_A": [[-2.16, 4.34, 7.0], [-4.34, 6.51, 7.42], [-2.17, 6.51, 8.97], [-4.34, 4.34, 8.92], [-4.34, 6.51, 10.51], [-2.17, 4.34, 10.54], [-4.34, 4.34, 12.08], [-2.17, 6.51, 12.09], [-2.1, 4.31, 13.63], [-4.28, 6.54, 13.6], [-1.98, 5.86, 15.71], [-4.35, 4.31, 14.98], [-4.4, 6.62, 16.3], [-1.22, 3.72, 17.48], [-3.96, 4.48, 17.5], [-1.86, 5.81, 18.72], [-2.16, 8.68, 7.0], [-4.34, 10.85, 7.42], [-2.17, 10.85, 8.97], [-4.34, 8.68, 8.92], [-4.34, 10.85, 10.51], [-2.17, 8.68, 10.54], [-4.34, 8.68, 12.08], [-2.17, 10.85, 12.09], [-2.09, 8.4, 13.85], [-4.4, 10.94, 13.62], [-2.27, 10.73, 15.06], [-4.28, 8.88, 15.18], [-4.13, 11.63, 17.22], [-2.3, 8.39, 16.84], [-3.22, 9.9, 18.74], [-6.41, 4.09, 18.8], [-6.51, 4.34, 7.0], [-0.0, 2.17, 7.42], [-6.51, 6.51, 8.97], [-8.68, 4.34, 8.92], [0.0, 2.17, 10.51], [-6.51, 4.34, 10.54], [-8.68, 4.34, 12.08], [-6.51, 6.51, 12.09], [-6.62, 4.32, 13.6], [-0.09, 2.21, 13.64], [-6.54, 6.62, 14.91], [-0.1, 0.25, 15.3], [-7.23, 6.66, 17.38], [-6.44, 4.41, 16.32], [-0.48, 1.16, 18.61], [-4.84, 6.98, 18.83], [-6.51, 8.68, 7.0], [-0.0, 6.51, 7.42], [2.17, 6.51, 8.97], [0.0, 4.34, 8.92], [0.0, 6.51, 10.51], [-6.51, 8.68, 10.54], [0.0, 4.34, 12.08], [2.17, 6.51, 12.09], [2.18, 4.45, 13.65], [0.02, 6.46, 13.83], [2.35, 6.52, 15.49], [0.16, 4.17, 15.36], [0.26, 6.35, 17.1], [-5.53, 9.01, 17.36], [0.95, 4.28, 18.76], [2.42, 6.92, 18.79], [2.18, 8.68, 7.0], [-4.34, 2.17, 7.42], [-2.17, 2.17, 8.97], [0.0, 8.68, 8.92], [-4.34, 2.17, 10.51], [2.17, 8.68, 10.54], [0.0, 8.68, 12.08], [-2.17, 2.17, 12.09], [2.11, 8.71, 13.76], [0.01, 10.8, 13.65], [-2.37, 2.34, 15.56], [-0.03, 8.62, 15.45], [-0.84, 10.77, 17.13], [1.97, 8.78, 17.08], [-0.4, 8.49, 18.61], [-3.2, 2.41, 18.74], [-1.91, 5.56, 31.42], [0.26, 6.27, 29.84], [-1.91, 5.56, 28.15], [0.26, 6.28, 26.52], [-1.91, 5.55, 24.89], [0.26, 6.28, 23.3], [-1.92, 5.56, 21.61], [0.26, 6.3, 20.14], [-0.46, 8.45, 31.42], [1.7, 9.17, 29.84], [-0.46, 8.45, 28.15], [1.7, 9.17, 26.52], [-0.47, 8.45, 24.88], [1.71, 9.17, 23.29], [-0.46, 8.45, 21.57], [1.76, 9.1, 20.09], [-3.36, 2.66, 31.42], [-1.19, 3.38, 29.84], [-3.36, 2.66, 28.15], [-1.19, 3.38, 26.52], [-3.36, 2.66, 24.89], [-1.19, 3.38, 23.29], [-3.35, 2.66, 21.61], [-1.2, 3.42, 20.08], [0.98, 4.11, 31.42], [-5.53, 9.17, 29.84], [0.98, 4.11, 28.15], [-5.53, 9.17, 26.52], [0.98, 4.1, 24.89], [-5.53, 9.17, 23.3], [0.98, 4.1, 21.61], [-5.52, 9.15, 20.08], [2.43, 7.0, 31.42], [-4.08, 12.06, 29.84], [2.43, 7.0, 28.15], [-4.08, 12.06, 26.52], [2.42, 7.0, 24.91], [-4.08, 12.06, 23.31], [2.43, 6.99, 21.66], [-4.11, 12.03, 20.15], [-0.46, 1.22, 31.42], [-6.98, 6.27, 29.84], [-0.46, 1.21, 28.15], [-6.98, 6.28, 26.52], [-0.47, 1.21, 24.88], [-6.98, 6.28, 23.31], [-0.46, 1.21, 21.58], [-6.94, 6.26, 20.16], [-4.81, 7.0, 31.42], [-2.64, 7.72, 29.84], [-4.8, 7.0, 28.15], [-2.64, 7.72, 26.52], [-4.81, 7.0, 24.9], [-2.63, 7.73, 23.29], [-4.8, 7.0, 21.66], [-2.65, 7.76, 20.1], [-3.36, 9.9, 31.42], [-1.19, 10.61, 29.84], [-3.36, 9.9, 28.15], [-1.19, 10.62, 26.52], [-3.36, 9.89, 24.89], [-1.19, 10.62, 23.3], [-3.35, 9.91, 21.6], [-1.08, 10.71, 20.09], [-6.25, 4.11, 31.42], [-4.08, 4.83, 29.84], [-6.25, 4.11, 28.15], [-4.08, 4.83, 26.52], [-6.26, 4.1, 24.9], [-4.08, 4.83, 23.31], [-6.24, 4.11, 21.63], [-4.04, 4.86, 20.04]], "largest_force_eV_per_A": 0.055}, "notes_on_the_results": {"warnings": ["The joined cell has rearranged, moving an atom of Ga in LiGa by 2.0 Å, and another search could end elsewhere.", "In the joined cell, through much of the slab of LiGa, some distances between neighbours have changed by about 0.3 Å beyond any strain, so it may no longer have the structure that is named."]}, "run_times": ["structure search with the learned potential PET-MAD and D3 (152 atoms): 281 s on 16 vCPUs (AMD EPYC).", "r²SCAN+rVV10 relaxation of a slab in our DFT code, 5 runs (72 to 152 atoms): 65 to 1,713 s each on 16 vCPUs (AMD EPYC, Intel Xeon).", "r²SCAN+rVV10 single point of a slab in our DFT code, 2 runs (152 atoms): 176 to 339 s each on 60 vCPUs (AMD EPYC, Intel Xeon).", "r²SCAN+rVV10 single point of a slab in our DFT code, 3 runs (72 to 80 atoms): 72 to 145 s each on 16 vCPUs (Intel Xeon)."]}